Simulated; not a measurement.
{"formula": "SrAg2GeS4", "space_group": "I222", "property": "effective masses", "method": {"name": "r²SCAN without spin–orbit coupling or phonons, as the bare bands' conductivity masses, averaged over each edge's carriers at 300 K", "program": "The DFT code and BoltzTraP2 26.3.1", "known_error": "In our tests against HSE06 with spin–orbit coupling, r²SCAN's mean masses were 8% off for the electrons of 12 semiconductors and 13% off for the holes of nine, which were mostly too light."}, "notes": ["A carrier's mass is the harmonic mean over directions.", "The distance to the next band is the least at one k-point, among the states within 0.1 eV of the edge.", "Coordinates of k are in the reciprocal axes of the conventional cell.", "The remaining notes are on the crystal's structure and ground state.", "r²SCAN puts Cu's and Ag's filled d levels too high, so such a compound's gap is typically 0.6 to 1.1 eV too narrow, and can close."], "values": {"electron_mass_mₑ": 0.28, "electron_masses_by_direction_mₑ": {"along a": 0.2, "along b": 0.28, "along c": 0.45}, "electron_density_of_states_mass_mₑ": 0.28, "effective_density_of_conduction_states_at_300_K_per_cm3": 3.8e+18, "conduction_bottom_at": "Γ", "distance_to_the_next_conduction_band_eV": 1.47, "hole_mass_mₑ": 0.46, "hole_masses_by_direction_mₑ": {"along a": 0.35, "along b": 0.4, "along c": 0.88}, "hole_density_of_states_mass_mₑ": 0.48, "effective_density_of_valence_states_at_300_K_per_cm3": 8.4e+18, "valence_top_at": "zone-boundary point k = (0, 0, 1)", "distance_to_the_next_valence_band_eV": 1.74}, "structure": {"cell": {"a": 6.799, "b": 6.93, "c": 7.682}, "sites": [["Ag", "4i", 0, 0, 0.3013], ["Sr", "2b", 0.5, 0, 0], ["Ge", "2d", 0, 0.5, 0], ["S", "8k", 0.189, 0.3126, 0.8355]], "relaxed_in": "r²SCAN", "starting_structure": "a calculated one, made by putting other elements into a structure from the Materials Project or the Crystallography Open Database and relaxing it with the learned potential PET-OMat"}, "ground_state": {"method": "r²SCAN", "program": "dft", "energy_above_hull_meV_per_atom": 0, "magnetic_order": "none"}, "run_times": {"this_property": ["r²SCAN single point with band energies, 2 runs (8 atoms, 5×5×5 k-mesh): 20 s (bands at 58 k-points) and 30 s (bands at 105 k-points) on 4 vCPUs (AMD EPYC).", "r²SCAN single point with band energies, 4 runs (8 atoms, 5×5×5 k-mesh): from 9 s (bands at 320 k-points) to 15 s (bands at 179 k-points) on 16 vCPUs (AMD EPYC), summing to 45 s.", "BoltzTraP2, band interpolation and Boltzmann transport (8 atoms, 2 bands, 466 irreducible k-points): 16 s on 4 vCPUs (AMD EPYC).", "Together these used 16 vCPU-minutes."]}}